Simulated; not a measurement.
{"series": "Guests put into the same voids of amorphous Ta₂N, in which only the guest changes", "guest": "Ir", "host": "amorphous Ta₂N", "what": "One extra Ir atom, put in turn into each cell's roomiest void and the roomiest that lies 4.5 Å or more from that, and the lowest way that was found out of the place in which it comes to rest. That can be the site of a host atom, which it has pushed away. These are single hops, often uphill or with neighbours moving too, and not a path across the film.", "method": "Plane-wave PAW DFT in our DFT code, in neutral cells at the host's own lattice, with a Gaussian smearing of 0.1 eV and no vibrational terms. r²SCAN relaxed the atoms to about 0.025 eV/Å, and ran climbing-image elastic bands to 0.06, at the one k-point (¼, ¼, ¼) and without the program's default test that a top has only one unstable direction. Its energies are single points with a search for lower electronic states, on a shifted 2×2×2 mesh, with a smooth cutoff centred on 570 eV, and are extrapolated to no smearing. PBEsol and RPBE have the same structures, scaled to the host's volume in that functional, with no relaxation or search of their own, so a very low barrier can come out negative. They start from r²SCAN's state, or for a foreign guest from V to Ni afresh, with a moment on it.", "search": "The learned potential PET-MAD-S 1.6 let the guest fall, up to six times, to any lower state that it found within 2 Å or behind a barrier under 0.3 eV. It then pulled it in up to 16 directions until it rested in a well 2 Å or more away, and relaxed up to six of those paths. r²SCAN ran up to four of the lowest. From r²SCAN's start, another learned potential then made bands to up to 32 points around the guest, and r²SCAN ran up to three of the lowest. Where r²SCAN met a lower start, both searches proposed again from there, for up to six rounds in all. r²SCAN's lowest band from the last start that moves the guest 1.8 Å or more is given, with any that ends in a well preferred. In 1 of the voids a like guest's result pointed to a much lower path or site, so its path, or its whole structure with this guest in its place, was tried too, with more rounds from any lower start. ", "definitions": "The solution energy is the cell's with the guest, less the host's and that of an atom of the guest's element. Where the host relaxed to a lower state once the guest was taken out, that state is the reference (host_settled_by_eV). The barrier is the path's top over its start, and the top over the element is the sum of those two. Any settling of the glass along the path counts in its top and end. Where the guest's resting place includes the chief moves of a still lower state, which the same cell reached once a guest was taken out in another run, that one is the reference (host_settled_in_another_run_by_eV). An element's reference is its crystal, relaxed in each functional: face-centred cubic Ir. A rate is (kT/h) exp(−barrier/kT), with that prefactor assumed, for a guest that is already at the start. It ignores the hop back, and so is no rate of diffusion. Neighbours lie within 0.45 Å of the sum of the two covalent radii. Charges and volumes are Bader's, and are null where the program warned of unstable basins at or beside the guest, and for Be, whose charges proved erratic. Moments are Hirshfeld's, and in a host that is otherwise no magnet a small one on the cell alone may be an artefact. atoms_near lists those within 3.6 Å of the guest, by their x, y and z from it in Å. band is at the one k-point, and gives each image's distance of the guest from its start in Å, and its energy in eV. Of the other bands, an unfinished one was usually stopped as too high, so its top is no saddle, and one to no well ends under 0.05 eV below its top. band's_warnings are the program's own codes. estimated_change_at_a_relaxed_volume_eV comes from the pressures and the bulk modulus, and isn't included in any value.", "lab_check": "This missed its check. It rests on three loose measurements of Cu's activation energy, with a mark of 25% on average. The last probably includes the energy of solution, and our mean top over the element is 58% under it. We found no value that we could use for amorphous Ta–N, Ta–Si–N, Ti–Si–N, W–N or a carbide. In 32 scored cases in metallic glasses the same barrier was on average 53% off, and too low in all. So these single hops' barriers and rates shouldn't be taken for those of long-range diffusion. No solution energy was checked.", "known_errors": "Sites differ, so in nitrides and carbides a case's mean solution energy has a standard error of about 0.24 eV (34% of its typical size), and its mean barrier one of 0.23 eV (18%). In other hosts those are 0.16 eV (26%) and 0.18 eV (16%). A missed path leaves a barrier too high, and a missed site leaves a solution energy too high and usually its barrier too low. A settling of the glass that no run exposed counts as binding, and leaves a solution energy too low. The later rounds of the search lowered the first round's top by over 0.1 eV in 161 of 791 voids. In 5% of hops the motion across the top is chiefly the host's, so the barrier of the guest's own step may differ. In 15 cases, a search twice as hard from another seed moved 90 solution energies by a mean of 0.24 eV (31% of their mean size): 22 down and 14 up by over 0.1 eV, and at worst by 2.0. It moved 88 barriers by a mean of 0.29 eV (22% of their mean size): 22 down and 24 up by over 0.1 eV, and at worst by 2.5. It moved those 15 cases' mean barriers by a mean of 0.16 eV (12% of their mean size). Going from the one k-point to the mesh moved 1309 barriers of voids and vacancies by a mean of 0.05 eV (5% of their mean size), and a 3×3×3 mesh then moved 16 voids' barriers by a mean of 0.02 eV (1% of their mean size). VASP's r²SCAN, on the same structures, differed from 23 barriers by a mean of 0.005 eV (0.5% of their mean size). The test of a top's order left 13 voids' barriers unchanged, 12 of them in metallic glasses. Three more, in trial cells of nitrides, gave no comparison, as the repeat found a lower start. No larger cell was tried.", "the_host": {"cells": "3 periodic cells with no surface, chosen from four or five for a low energy and no strong Bragg peak, though so small a cell can be partly ordered or demixed. Learned potentials quenched them from the melt (NEP89, under 1 GPa, at about 600 K/ps; PET-MAD-S 1.6 at about 3000 K/ps), with springs to keep hot anions from pairing. The learned PET-MAD-S 1.6 annealed each briefly and kept whichever of 460 or more local disturbances, swaps of unlike atoms among them, lowered it, and r²SCAN relaxed it to about zero stress. Such a glass can still settle further, and a deposited film can be more porous, less pure or crystalline.", "atoms_in_a_cell": {"N": 36, "Ta": 72}, "in_r²SCAN_without_spin": {"density_g_cm3": 14.87, "one_cell's_rough_bulk_modulus_GPa": 240, "states_at_the_Fermi_level_per_eV_and_atom": 0.42, "mean_Bader_charges_e": {"N": -1.76, "Ta": 0.88}}}, "over_the_voids": {"solution_energy_eV": {"count": 6, "mean": {"r²SCAN": -0.88, "PBEsol": -0.88, "RPBE": -0.75}, "r²SCAN's_range": [-2.29], "r²SCAN's_standard_error": 0.36, "methods'_agreement_beyond_0.05_eV": {"on_each_member's_sign": {"agree": 6, "disagree": 0}, "on_each_pair's_order": {"agree": 15, "disagree": 0}}}, "barrier_eV": {"count": 6, "mean": {"r²SCAN": 1.84, "PBEsol": 1.8, "RPBE": 1.7}, "r²SCAN's_range": [3.1], "r²SCAN's_standard_error": 0.32, "methods'_agreement_beyond_0.05_eV": {"on_each_member's_sign": {"agree": 6, "disagree": 0}, "on_each_pair's_order": {"agree": 14, "disagree": 0, "too_close_to_tell": 1}}}, "top_over_the_element_eV": {"count": 6, "mean": {"r²SCAN": 0.96, "PBEsol": 0.92, "RPBE": 0.95}, "r²SCAN's_range": [-0.1, 1.8], "methods'_agreement_beyond_0.05_eV": {"on_each_member's_sign": {"agree": 5, "disagree": 0, "too_close_to_tell": 1}, "on_each_pair's_order": {"agree": 12, "disagree": 0, "too_close_to_tell": 3}}}}, "voids": [{"cell": 1, "solution_energy_eV": {"r²SCAN": -0.69, "PBEsol": -0.58, "RPBE": -0.5}, "barrier_eV": {"r²SCAN": 1.74, "PBEsol": 1.64, "RPBE": 1.58}, "top_over_the_element_eV": {"r²SCAN": 1.05, "PBEsol": 1.06, "RPBE": 1.08}, "end_over_start_eV": {"r²SCAN": 0.83, "PBEsol": 0.82, "RPBE": 0.81}, "log10_of_the_hop's_rate_per_s": {"100 °C": {"r²SCAN": -10.6, "PBEsol": -9.2, "RPBE": -8.5, "spread": 2.1}, "400 °C": {"r²SCAN": 0.1, "PBEsol": 0.9, "RPBE": 1.3, "spread": 1.2}}, "in_r²SCAN": {"start's_distance_from_the_void_Å": 0.8, "at_the_start": {"neighbours": {"Ta": {"count": 8, "shortest_Å": 2.49, "mean_Å": 2.75}}, "charge_e": -1.79, "volume_Å³": 22.9, "moment_μB": 0.0, "atoms_near": "Ta 1.43 -1.97 -0.50; Ta 0.36 1.90 -1.77; Ta 0.44 2.26 1.31; Ta 2.03 -0.07 1.78; Ta -0.75 -1.03 -2.39; Ta -1.62 -2.23 0.20; Ta -1.03 -0.29 2.66; N -2.71 -0.77 1.42; N -1.45 1.11 -2.58; Ta -2.53 1.50 1.18; N 0.70 1.01 3.02; N -1.53 2.88 0.17; N 1.27 3.18 -0.32; N 0.19 -3.42 0.50; Ta 0.62 -2.61 2.36"}, "host_atoms_displaced_over_1_Å_at_the_start": {"N": 1}, "rise_in_the_cell's_pressure_on_insertion_GPa": 1.69, "estimated_change_at_a_relaxed_volume_eV": {"solution_energy": -0.06, "barrier": -0.05}, "at_the_top": {"neighbours": {"Ta": {"count": 7, "shortest_Å": 2.41, "mean_Å": 2.66}}, "charge_e": -1.69, "volume_Å³": 23.0, "moment_μB": 0.0, "atoms_near": "Ta 0.24 -2.40 0.15; Ta 0.81 -0.50 2.38; Ta -1.10 1.95 -1.37; Ta 2.13 1.59 0.48; Ta -0.86 1.85 1.80; Ta 2.30 -0.67 -1.40; N 0.05 2.81 0.26; Ta -1.90 -1.29 -1.67; N 0.82 1.99 -2.00; N 2.47 -2.12 0.05; N -2.72 0.74 -2.00"}, "moving_most_across_the_top": "the guest", "at_the_end": {"neighbours": {"N": {"count": 1, "shortest_Å": 2.05, "mean_Å": 2.05}, "Ta": {"count": 9, "shortest_Å": 2.5, "mean_Å": 2.85}}, "charge_e": -1.56, "volume_Å³": 21.6, "moment_μB": 0.0}, "jump_Å": 2.83, "neighbours_left_behind": 5, "other_atoms_that_moved_over_1_Å": [], "band": [[0.0, 0.0], [0.2, 0.19], [0.3, 0.48], [0.7, 1.05], [1.4, 1.7], [1.7, 1.61], [1.8, 1.65], [2.0, 1.68], [2.4, 1.34], [2.7, 0.84], [2.8, 0.61]], "other_bands'_tops_eV": ["1.70", "1.70", "2.53 (unfinished)", "2.92 (unfinished)"], "moved_with_spin": false, "rise_in_the_cell's_pressure_from_start_to_top_GPa": 0.67}}, {"cell": 1, "solution_energy_eV": {"r²SCAN": -1.43, "PBEsol": -1.48, "RPBE": -1.24}, "barrier_eV": {"r²SCAN": 1.33, "PBEsol": 1.21, "RPBE": 1.25}, "top_over_the_element_eV": {"r²SCAN": -0.1, "PBEsol": -0.28, "RPBE": 0.02}, "end_over_start_eV": {"r²SCAN": 0.91, "PBEsol": 0.67, "RPBE": 0.68}, "log10_of_the_hop's_rate_per_s": {"100 °C": {"r²SCAN": -5.1, "PBEsol": -3.4, "RPBE": -4.0, "spread": 1.7}, "400 °C": {"r²SCAN": 3.2, "PBEsol": 4.1, "RPBE": 3.8, "spread": 0.9}}, "in_r²SCAN": {"start's_distance_from_the_void_Å": 2.1, "at_the_start": {"neighbours": {"Ta": {"count": 10, "shortest_Å": 2.43, "mean_Å": 2.89}}, "charge_e": -1.88, "volume_Å³": 23.0, "moment_μB": 0.0, "atoms_near": "Ta -0.18 0.99 -2.21; Ta -1.54 0.21 2.10; Ta -1.47 -2.12 0.48; Ta 1.41 1.11 1.98; N -0.15 -1.76 2.01; Ta 0.50 -2.11 -1.68; Ta 2.84 -0.14 -0.16; Ta -0.61 2.86 0.48; Ta 1.92 2.42 -0.99; Ta -2.81 1.69 -0.83; Ta 1.94 -1.88 2.08; N 1.48 2.93 0.99; N 2.60 -1.83 -1.64; N -3.07 -1.14 1.45"}, "host_atoms_displaced_over_1_Å_at_the_start": {"N": 3}, "rise_in_the_cell's_pressure_on_insertion_GPa": 1.22, "estimated_change_at_a_relaxed_volume_eV": {"solution_energy": -0.03, "barrier": 0.0}, "at_the_top": {"neighbours": {"Ta": {"count": 8, "shortest_Å": 2.39, "mean_Å": 2.79}}, "charge_e": -1.86, "volume_Å³": 23.7, "moment_μB": 0.0, "atoms_near": "Ta 1.17 0.88 -1.89; Ta -0.29 -2.34 0.92; Ta -0.44 0.06 2.53; Ta -2.02 1.62 -0.42; Ta 0.48 2.65 0.77; Ta 1.59 -2.20 -1.28; N -1.95 -1.36 1.91; Ta -0.97 -0.80 -2.79; N 1.08 -1.94 2.37; Ta 2.43 0.79 2.17"}, "moving_most_across_the_top": "the guest", "at_the_end": {"neighbours": {"Ta": {"count": 9, "shortest_Å": 2.44, "mean_Å": 2.88}}, "charge_e": -1.74, "volume_Å³": 23.4, "moment_μB": 0.0}, "jump_Å": 2.04, "neighbours_left_behind": 4, "other_atoms_that_moved_over_1_Å": ["N 1.1"], "band": [[0.0, 0.0], [0.4, 0.54], [1.2, 1.36], [1.7, 1.27], [1.9, 1.07], [2.0, 1.09], [2.0, 1.03]], "other_bands'_tops_eV": ["3.28", "3.50", "1.37 (to no well)", "5.31 (unfinished)", "3.34 (unfinished)"], "moved_with_spin": false, "rise_in_the_cell's_pressure_from_start_to_top_GPa": 0.02}}, {"cell": 2, "solution_energy_eV": {"r²SCAN": -0.36, "PBEsol": -0.2, "RPBE": -0.29}, "barrier_eV": {"r²SCAN": 2.15, "PBEsol": 2.06, "RPBE": 2.0}, "top_over_the_element_eV": {"r²SCAN": 1.8, "PBEsol": 1.86, "RPBE": 1.71}, "end_over_start_eV": {"PBEsol": 0.71, "RPBE": 0.63}, "log10_of_the_hop's_rate_per_s": {"100 °C": {"r²SCAN": -16.2, "PBEsol": -14.9, "RPBE": -14.1, "spread": 2.1}, "400 °C": {"r²SCAN": -3.0, "PBEsol": -2.3, "RPBE": -1.8, "spread": 1.2}}, "in_r²SCAN": {"start's_distance_from_the_void_Å": 0.2, "at_the_start": {"neighbours": {"Ta": {"count": 9, "shortest_Å": 2.5, "mean_Å": 2.73}}, "charge_e": -2.05, "volume_Å³": 21.6, "moment_μB": 0.0, "atoms_near": "Ta -2.11 -0.45 1.27; Ta 1.99 -1.58 -0.07; Ta 2.24 1.20 -0.23; Ta -1.43 -1.17 -1.76; Ta 0.72 -0.38 2.48; Ta -1.66 1.94 -0.76; Ta 0.03 2.30 1.56; N -1.13 0.83 -2.61; Ta 1.08 0.21 -2.87; N -2.09 -2.29 0.20; N 2.07 1.31 1.96; Ta -0.30 -3.14 1.07; N 1.25 3.21 0.21; N 1.79 2.01 -2.18"}, "host_atoms_displaced_over_1_Å_at_the_start": {}, "rise_in_the_cell's_pressure_on_insertion_GPa": 2.51, "estimated_change_at_a_relaxed_volume_eV": {"solution_energy": -0.12, "barrier": -0.09}, "at_the_top": {"neighbours": {"N": {"count": 1, "shortest_Å": 2.34, "mean_Å": 2.34}, "Ta": {"count": 9, "shortest_Å": 2.42, "mean_Å": 2.92}}, "charge_e": -1.58, "volume_Å³": 22.7, "moment_μB": 0.0, "atoms_near": "N 0.20 0.08 -2.33; Ta -1.03 -1.40 1.68; Ta 1.08 1.92 -1.13; Ta -0.14 -2.19 -1.25; Ta 1.02 1.63 1.87; Ta -1.82 0.45 -2.41; Ta -3.04 0.27 0.20; Ta 3.24 0.31 0.11; Ta 1.74 -1.14 2.51; N -1.03 -3.15 0.50; N 2.19 2.60 0.47; N -0.57 3.22 1.33; Ta 2.72 -2.26 0.05; Ta 2.22 -0.52 -2.76"}, "moving_most_across_the_top": "the guest", "at_the_end": {"neighbours": {"N": {"count": 1, "shortest_Å": 2.16, "mean_Å": 2.16}, "Ta": {"count": 8, "shortest_Å": 2.46, "mean_Å": 2.71}}, "charge_e": -1.67, "volume_Å³": 20.6, "moment_μB": 0.0}, "jump_Å": 3.22, "neighbours_left_behind": 6, "other_atoms_that_moved_over_1_Å": ["Ta 1.5"], "band": [[0.0, 0.0], [0.2, 0.79], [0.2, 1.41], [0.1, 1.17], [0.1, 1.14], [0.7, 1.71], [1.3, 2.07], [2.1, 1.38], [2.6, 1.23], [3.0, 0.7], [3.2, 0.64]], "other_bands'_tops_eV": ["2.38 (unfinished)", "2.39 (unfinished)", "3.29 (unfinished)"], "moved_with_spin": false, "rise_in_the_cell's_pressure_from_start_to_top_GPa": 0.78}}, {"cell": 2, "doubts": ["Some of these results are doubtful; see the notes after them."], "solution_energy_eV": {"PBEsol": 0.14, "RPBE": 0.24}, "barrier_eV": {"RPBE": 0.66}, "top_over_the_element_eV": {"PBEsol": 0.91, "RPBE": 0.9}, "end_over_start_eV": {"PBEsol": 0.17, "RPBE": 0.04}, "log10_of_the_hop's_rate_per_s": {"100 °C": {"r²SCAN": 2.3, "PBEsol": 2.4, "RPBE": 4.0, "spread": 1.7}, "400 °C": {"r²SCAN": 7.3, "PBEsol": 7.3, "RPBE": 8.2, "spread": 0.9}}, "in_r²SCAN": {"start's_distance_from_the_void_Å": 0.4, "at_the_start": {"neighbours": {"N": {"count": 1, "shortest_Å": 2.09, "mean_Å": 2.09}, "Ta": {"count": 8, "shortest_Å": 2.51, "mean_Å": 2.79}}, "charge_e": -1.42, "volume_Å³": 22.0, "moment_μB": 0.0, "atoms_near": "N -0.83 -1.90 -0.29; Ta -1.08 1.09 -1.99; Ta 2.45 0.45 0.52; Ta 0.34 0.82 2.57; Ta -1.82 -1.22 1.62; Ta 1.14 -2.51 0.38; Ta 0.04 -1.63 -2.36; Ta 1.07 2.66 -0.46; N 1.82 2.23 1.43; Ta -2.70 -1.31 -1.18; N 1.88 -2.13 -1.69; N -1.74 0.60 2.85; N -0.72 3.03 -1.49; N -3.46 -0.39 0.61; N -1.69 -0.68 -3.06; Ta 1.90 0.58 -3.00"}, "host_atoms_displaced_over_1_Å_at_the_start": {"N": 2}, "rise_in_the_cell's_pressure_on_insertion_GPa": 2.78, "estimated_change_at_a_relaxed_volume_eV": {"solution_energy": -0.15, "barrier": -0.01}, "at_the_top": {"neighbours": {"Ta": {"count": 10, "shortest_Å": 2.42, "mean_Å": 2.94}}, "charge_e": -1.62, "volume_Å³": 22.5, "moment_μB": 0.0, "atoms_near": "Ta 0.27 0.08 -2.41; Ta -0.43 -2.19 1.38; Ta -0.15 2.50 0.83; N -0.49 -0.35 2.61; Ta -2.09 0.68 1.73; Ta 1.64 -0.09 2.28; N 0.32 -2.95 -0.56; Ta 2.30 1.74 -0.91; N -2.03 2.25 0.15; Ta -2.89 0.01 -1.14; Ta -1.56 -2.39 -1.29; N 0.49 2.15 -2.54; Ta 3.40 -0.54 0.06; N 3.03 1.25 1.09; Ta -1.52 2.33 -2.04"}, "moving_most_across_the_top": "N, 3.0 Å from the guest", "at_the_end": {"neighbours": {"Ta": {"count": 8, "shortest_Å": 2.51, "mean_Å": 2.75}}, "charge_e": -1.95, "volume_Å³": 24.3, "moment_μB": 0.0}, "jump_Å": 2.99, "neighbours_left_behind": 6, "other_atoms_that_moved_over_1_Å": ["N 2.2", "N 1.5", "N 1.4"], "band": [[0.0, 0.0], [0.2, 0.16], [0.4, 0.31], [1.4, 0.23], [1.5, 0.54], [1.6, 0.28], [1.6, 0.73], [1.8, -0.09], [1.9, -0.27], [2.6, 0.3], [3.0, 0.02]], "band's_warnings": ["neb_end_point"], "other_bands'_tops_eV": ["3.39 (unfinished)", "4.16 (unfinished)"], "moved_with_spin": false, "rise_in_the_cell's_pressure_from_start_to_top_GPa": 0.08}, "notes_on_the_results": {"doubts": ["The motion across the top is chiefly that of other atoms, so the barrier of the hopping atom's own step may differ."]}}, {"cell": 3, "solution_energy_eV": {"r²SCAN": -2.29, "PBEsol": -2.24, "RPBE": -2.03}, "barrier_eV": {"r²SCAN": 3.1, "PBEsol": 3.03, "RPBE": 2.92}, "top_over_the_element_eV": {"r²SCAN": 0.81, "RPBE": 0.89}, "end_over_start_eV": {"r²SCAN": 2.59, "PBEsol": 2.55, "RPBE": 2.44}, "log10_of_the_hop's_rate_per_s": {"100 °C": {"r²SCAN": -28.9, "PBEsol": -28.0, "RPBE": -26.5, "spread": 2.4}, "400 °C": {"r²SCAN": -10.0, "PBEsol": -9.5, "RPBE": -8.7, "spread": 1.3}}, "host_settled_in_another_run_by_eV": {"r²SCAN": 0.78}, "in_r²SCAN": {"start's_distance_from_the_void_Å": 0.2, "at_the_start": {"neighbours": {"N": {"count": 1, "shortest_Å": 2.16, "mean_Å": 2.16}, "Ta": {"count": 10, "shortest_Å": 2.6, "mean_Å": 2.87}}, "charge_e": -1.66, "volume_Å³": 21.9, "moment_μB": 0.0}, "host_atoms_displaced_over_1_Å_at_the_start": {"N": 3}, "rise_in_the_cell's_pressure_on_insertion_GPa": 0.78, "estimated_change_at_a_relaxed_volume_eV": {"solution_energy": -0.04, "barrier": -0.08}, "at_the_top": {"neighbours": {"N": {"count": 1, "shortest_Å": 2.26, "mean_Å": 2.26}, "Ta": {"count": 7, "shortest_Å": 2.4, "mean_Å": 2.88}}, "charge_e": -1.33, "volume_Å³": 23.6, "moment_μB": 0.0, "atoms_near": "N 1.27 0.24 -1.85; Ta -2.18 0.96 0.24; Ta 0.22 -1.26 2.16; Ta 2.41 -0.85 -0.53; Ta 1.54 2.17 -0.76; Ta -0.25 1.22 -2.81; N 3.16 0.87 0.52; Ta 2.09 1.13 2.35; Ta -0.66 1.10 3.17; N 2.36 -0.92 2.38; N -3.36 -0.59 0.68; N -1.91 2.22 1.98"}, "moving_most_across_the_top": "the guest", "at_the_end": {"neighbours": {"Ta": {"count": 8, "shortest_Å": 2.42, "mean_Å": 2.77}}, "charge_e": -1.68, "volume_Å³": 23.0, "moment_μB": 0.0}, "jump_Å": 2.3, "neighbours_left_behind": 7, "other_atoms_that_moved_over_1_Å": ["Ta 1.1"], "band": [[0.0, 0.0], [0.0, 0.14], [0.0, 0.13], [0.2, 0.35], [0.8, 1.97], [1.5, 3.05], [2.0, 2.74], [2.3, 2.6]], "other_bands'_tops_eV": ["3.05", "3.05", "3.17 (unfinished)", "4.94 (unfinished)", "8.12 (unfinished)"], "moved_with_spin": false, "rise_in_the_cell's_pressure_from_start_to_top_GPa": 0.98}}, {"cell": 3, "took_the_site_of_a_host_atom": "N", "solution_energy_eV": {"r²SCAN": -0.77, "PBEsol": -0.88, "RPBE": -0.69}, "barrier_eV": {"r²SCAN": 1.92, "PBEsol": 2.09, "RPBE": 1.76}, "top_over_the_element_eV": {"r²SCAN": 1.16, "PBEsol": 1.2, "RPBE": 1.08}, "end_over_start_eV": {"r²SCAN": 1.39, "PBEsol": 1.49, "RPBE": 1.22}, "log10_of_the_hop's_rate_per_s": {"100 °C": {"r²SCAN": -13.1, "PBEsol": -15.3, "RPBE": -10.9, "spread": 4.4}, "400 °C": {"r²SCAN": -1.3, "PBEsol": -2.5, "RPBE": -0.1, "spread": 2.4}}, "host_settled_by_eV": {"r²SCAN": 0.26}, "in_r²SCAN": {"start's_distance_from_the_void_Å": 2.9, "at_the_start": {"neighbours": {"Ta": {"count": 9, "shortest_Å": 2.49, "mean_Å": 2.82}}, "charge_e": -2.01, "volume_Å³": 23.5, "moment_μB": 0.0}, "host_atoms_displaced_over_1_Å_at_the_start": {"N": 1, "Ta": 1}, "rise_in_the_cell's_pressure_on_insertion_GPa": 1.35, "estimated_change_at_a_relaxed_volume_eV": {"solution_energy": -0.05, "barrier": -0.08}, "at_the_top": {"neighbours": {"N": {"count": 1, "shortest_Å": 2.52, "mean_Å": 2.52}, "Ta": {"count": 9, "shortest_Å": 2.47, "mean_Å": 2.88}}, "charge_e": -1.5, "volume_Å³": 21.7, "moment_μB": 0.0, "atoms_near": "Ta 1.81 -0.37 1.64; Ta -0.87 -0.32 -2.34; N -0.14 -2.11 -1.37; Ta -0.87 1.23 2.11; Ta -0.66 2.48 -0.51; Ta -2.69 0.19 -0.25; Ta 1.86 -1.61 -1.70; N 2.02 -2.23 0.49; Ta -1.88 -1.77 1.80; N -2.41 2.03 0.85; N -1.42 1.73 -2.41; Ta 1.97 2.38 1.37; Ta 3.30 0.76 -0.80; N 0.04 3.28 1.32; N -0.03 -2.96 2.00; Ta 0.29 -3.58 0.09"}, "moving_most_across_the_top": "the guest", "at_the_end": {"neighbours": {"N": {"count": 1, "shortest_Å": 2.25, "mean_Å": 2.25}, "Ta": {"count": 10, "shortest_Å": 2.53, "mean_Å": 2.86}}, "charge_e": -1.54, "volume_Å³": 20.5, "moment_μB": 0.0}, "jump_Å": 2.3, "neighbours_left_behind": 4, "other_atoms_that_moved_over_1_Å": ["Ta 2.1"], "band": [[0.0, 0.0], [0.4, 0.3], [0.3, 0.67], [0.2, 0.31], [0.5, 0.54], [1.5, 1.94], [2.3, 1.45]], "other_bands'_tops_eV": ["2.07", "2.07", "2.98 (unfinished)"], "moved_with_spin": false, "rise_in_the_cell's_pressure_from_start_to_top_GPa": 0.95}}], "run_times": ["a search for paths on the learned potential PET-MAD-S 1.6 (109 atoms): 7,239 s on 16 vCPUs (AMD EPYC).", "r²SCAN relaxations and elastic bands in our DFT code, for a guest in a void, 13 runs (109 atoms): 42 to 132 s each on one H200.", "searches for saddles and their ends with a learned potential, and not DFT, 7 runs (109 atoms): 50 to 101 s each on one shared H100.", "a search for paths on the learned potential PET-MAD-S 1.6, 3 runs (109 atoms): 1,264 to 2,512 s each on 4 vCPUs (AMD EPYC, AMD EPYC 9755).", "searches for lower electronic states, and single points in r²SCAN, PBEsol and RPBE, in our DFT code, 9 runs (108 to 109 atoms): 54 to 179 s each on one H200.", "r²SCAN relaxations and elastic bands in our DFT code, for a guest in a void, 4 runs (109 atoms): 34 to 113 s each on one H100.", "searches for lower electronic states, and single points in r²SCAN, PBEsol and RPBE, in our DFT code (109 atoms): 172 s on one H100.", "r²SCAN relaxation of an element's crystal in our DFT code (1 atoms): 9 s on 8 vCPUs (AMD EPYC).", "PBEsol relaxation of an element's crystal in our DFT code (1 atoms): 7 s on 8 vCPUs (AMD EPYC).", "RPBE relaxation of an element's crystal in our DFT code (1 atoms): 7 s on 8 vCPUs (AMD EPYC)."]}